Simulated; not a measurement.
{"formula": "Li3GaF6", "space_group": "C2/c", "property": "refractive index and optical absorption", "method": {"name": "r²SCAN by independent particles, moved to HSE06's gap, without excitons, local fields, phonons or spin–orbit coupling", "program": "dft", "known_error": "In our tests on 54 crystals with direct gaps over 1.2 eV, it missed the refractive index measured below the gap by 3% on average, while Abbe numbers were about a quarter too high, and absorption near the edge was often only half the measured."}, "notes": ["The onsets rest on HSE06's gap, which is too narrow in such halides, and leave out excitons, which lower a real edge and so take back part of that error. In our tests on five, that gap lay from 1.5 eV under the measured edge of absorption to 0.3 above it.", "The remaining notes are on the crystal's structure and ground state.", "The gap of a halide in r²SCAN is typically 25 to 35% too narrow, by our tests."], "structure": {"cell": {"a": 14.233, "b": 8.539, "c": 9.915, "beta": 95.56}, "sites": [["Li", "4e", 0, 0.1861, 0.25], ["Li", "8f", 0.0205, 0.3477, 0.5335], ["Li", "8f", 0.1418, 0.1498, 0.77], ["Li", "8f", 0.1688, 0.2949, 0.0506], ["Li", "8f", 0.2029, 0.1419, 0.4317], ["Ga", "4a", 0, 0, 0], ["Ga", "8f", 0.1612, 0.4969, 0.2936], ["F", "8f", 0.0727, 0.0048, 0.1671], ["F", "8f", 0.0735, 0.1642, 0.4338], ["F", "8f", 0.077, 0.1627, 0.938], ["F", "8f", 0.08, 0.4924, 0.9333], ["F", "8f", 0.0917, 0.3398, 0.1946], ["F", "8f", 0.0987, 0.3419, 0.6921], ["F", "8f", 0.2313, 0.3396, 0.8863], ["F", "8f", 0.2389, 0.3451, 0.3907], ["F", "8f", 0.2501, 0.0219, 0.8405]], "relaxed_in": "r²SCAN", "starting_structure": "a measured one from the Crystallography Open Database"}, "values": {"refractive_index_at_long_wavelengths": 1.4, "electronic_permittivity": 1.96, "refractive_index_at_589_nm": 1.4, "birefringence_at_long_wavelengths": 0.007, "birefringence_at_589_nm": 0.007, "abbe_number": 110, "onset_of_direct_absorption_at_1_per_μm_eV": 9.36, "onset_above_band_gap_eV": 0.23, "onset_of_direct_absorption_at_10_per_μm_eV": 9.78, "direct_absorption_at_589_nm_per_μm": 0, "efficiency_of_an_ideal_solar_cell_0.5_μm_thick_by_direct_absorption_percent": 0.0}, "ground_state": {"method": "r²SCAN", "program": "dft", "energy_above_hull_meV_per_atom": 0, "magnetic_order": "none"}, "notes_on_the_results": {"notes": ["Every transition is moved up by 1.52 eV, which makes the least direct gap 9.14 eV, as in HSE06. That is also its band gap.", "The transition across r²SCAN's least direct gap, at Γ, is forbidden or nearly so: its Kane energy 2|p|²/m is under 0.01 eV. The first transition at that point whose mean Kane energy is 1 eV or more lies 0.29 eV higher.", "Some polarisation reaches 1 per μm at 9.22 eV, and at 9.45 eV all of them do, a spread of 0.23 eV. The first polarisation lies at 28° from a and the last at 40° from c, 83° apart.", "Up to 16 eV, the mean ε₂, smoothed by 0.1 eV, has peaks of 1.2 at 11.3 eV and 1.9 at 13.8 eV."]}, "run_times": {"this_property": ["HSE06 single point with band energies (60 atoms, 15 k-points, bands at 5 k-points): 61 s on 16 vCPUs (Intel Xeon).", "r²SCAN single point with independent-particle optics (60 atoms, 36 k-points, 364 bands, k·p interpolation between the k-points): 68 s on 16 vCPUs (Intel Xeon).", "r²SCAN single point with independent-particle optics (60 atoms, 36 k-points, 1 k-point for the optics, 120 empty bands): 29 s on 16 vCPUs (Intel Xeon).", "Together these used 42 vCPU-minutes."]}}